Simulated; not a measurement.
{"formula": "MgSn(PO4)2", "space_group": "C2/m", "property": "large polarons", "method": {"name": "r²SCAN, by Fröhlich's model and Feynman's solution of it, from the band masses, the Born charges and the vibrations at Γ", "program": "dft", "known_error": "In our tests on six simple semiconductors and halides, the electrons' coupling lay within 20% of the value that follows from measurements in five (listed by Devreese, arXiv:cond-mat/0004497) and was half of it in CuCl (whose measured phonon we took from memory), and holes, edges of d or f bands and compounds of Pb, Bi or Po weren't tested."}, "notes": ["Spin–orbit coupling is left out. Where an edge is made of the levels of Sn, other than s levels, it can change that carrier's mass severalfold, and the other values change with the mass.", "Masses are in electron masses, at the polar phonons' energy from each band edge, and α is the Fröhlich coupling. The model leaves out short-range forces, which can trap a carrier whatever its α.", "Here k is in the reciprocal vectors of the cell that is given.", "The remaining notes are on the crystal's structure and ground state.", "The gap in r²SCAN is typically 20 to 30% too narrow, by our tests."], "structure": {"cell": {"a": 7.917, "b": 5.265, "c": 6.558, "beta": 91.28}, "sites": [["Mg", "2a", 0, 0, 0], ["Sn", "2c", 0, 0, 0.5], ["P", "4i", 0.3488, 0, 0.2544], ["O", "4i", 0.2432, 0, 0.0644], ["O", "4i", 0.2499, 0, 0.4537], ["O", "8j", 0.0347, 0.2584, 0.7385]], "relaxed_in": "r²SCAN", "starting_structure": "a calculated one, made by putting other elements into a structure from the Materials Project or the Crystallography Open Database and relaxing it with the learned potential PET-OMat"}, "values": {"electron_frohlich_coupling": 2.39, "electron_polaron_binding_meV": 174, "electron_polaron_mass_m_e": 0.93, "hole_frohlich_coupling": null, "hole_polaron_binding_meV": null, "hole_polaron_mass_m_e": null, "mean_longitudinal_polar_phonon_meV": 70}, "ground_state": {"method": "r²SCAN", "program": "dft", "energy_above_hull_meV_per_atom": 11, "magnetic_order": "none"}, "notes_on_the_results": {"notes": ["ε∞ is 2.89 and ε₀ is 7.88, and 1/ε∞ − 1/ε₀, as a mean over directions, is 0.217. The longitudinal polar modes that screen most lie between 30 and 152 meV. One mean stands for them only roughly.", "Electrons, at Γ: the conductivity mass is 0.58, and α uses ⟨√m⟩² = 0.58. Summed over the polar modes, α is 2.39, and with a mean phonon of 70 meV the length √(ħ/2mω) is 9.7 Å. The polaron is bound by 174 meV, and its mass is 0.93.", "Holes, at the zone-boundary point k = (0, 0, 0.5): the conductivity mass is 2.2, and α uses ⟨√m⟩² = 2.7. Summed over the polar modes, α is 5.19, and with a mean phonon of 70 meV the length √(ħ/2mω) is 4.5 Å. The polaron is bound by 391 meV, and its mass is 22. With the band's anisotropy, the coupling is taken to add to the polaron's mass as α = 6.58 would in a round band. By direction and band, the masses run from about 1.2 to 12 or more, so one mass stands for them only roughly. The polaron's mass is unsure, since at so strong a coupling it rises steeply with any error in α, and the carrier may trap itself. None of these numbers for the holes counts as a value, since in r²SCAN another valley at a point near the zone-boundary point k = (1, 0, 0), or a flat stretch of the band, lies within 0.05 eV of their edge, and the model leaves that out."]}, "run_times": {"this_property": ["r²SCAN DFPT Γ-point phonons, permittivity and Born charges with their ground state (12 atoms, 75 k-points, further k-points of its own for the field's response): 32 s on 16 vCPUs (Intel Xeon).", "r²SCAN single point with band energies, 5 runs (12 atoms, 75 k-points): from 6 s (bands at 16 k-points) to 11 s (bands at 105 k-points) on 4 vCPUs (Intel Xeon), summing to 40 s.", "Together these used 11 vCPU-minutes."]}}